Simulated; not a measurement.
{"formula": "IrBi4", "space_group": "R-3m", "property": "electric field gradients and quadrupole couplings", "method": {"name": "r²SCAN+rVV10", "program": "dft", "known_error": "These runs use's own PAW data, which differ from the ground state's."}, "notes": ["Spin–orbit coupling is left out, which can move the gradients at and beside Ir and Bi. In our tests it moved some heavy elements' by next to nothing, and Bi's in Bi₂Se₃ by over half."], "caution": "Some of these results are doubtful; see the notes after them.", "structure": {"cell": {"a": 26.141, "c": 7.252}, "sites": [["Ir", "9d", 0.5, 0, 0.5], ["Ir", "18f", 0.1686, 0, 0], ["Bi", "18h", 0.0556, 0.9444, 0.8311], ["Bi", "18h", 0.0885, 0.9115, 0.2478], ["Bi", "36i", 0.0469, 0.4594, 0.7785], ["Bi", "36i", 0.0594, 0.2355, 0.6879]], "relaxed_in": "r²SCAN+rVV10", "starting_structure": "a measured one from the Crystallography Open Database"}, "values": {"sites": {"Ir1": {"Vzz_1e21_V_per_m2": -6.46, "asymmetry": 0.58, "isotope": "191Ir", "quadrupole_coupling_size_MHz": 127, "highest_NQR_line_MHz": 67.2}, "Ir2": {"Vzz_1e21_V_per_m2": -5.87, "asymmetry": 0.02, "isotope": "191Ir", "quadrupole_coupling_size_MHz": 116, "highest_NQR_line_MHz": 57.9}, "Bi1": {"Vzz_1e21_V_per_m2": -27.0, "asymmetry": 0.88, "Vzz_axis": "at 51° to its shortest bond (to Ir)", "isotope": "209Bi", "quadrupole_coupling_size_MHz": 275, "highest_NQR_line_MHz": 42.9}, "Bi2": {"Vzz_1e21_V_per_m2": 21.5, "asymmetry": 0.37, "Vzz_axis": "at 74° to its shortest bond (to Ir)", "isotope": "209Bi", "quadrupole_coupling_size_MHz": 220, "highest_NQR_line_MHz": 36.2}, "Bi3": {"Vzz_1e21_V_per_m2": 36.2, "asymmetry": 0.48, "Vzz_axis": "at 88° to its shortest bond (to Ir)", "isotope": "209Bi", "quadrupole_coupling_size_MHz": 369, "highest_NQR_line_MHz": 60.4}, "Bi4": {"Vzz_1e21_V_per_m2": 23.2, "asymmetry": 0.78, "Vzz_axis": "at 89° to its shortest bond (to Ir)", "isotope": "209Bi", "quadrupole_coupling_size_MHz": 237, "highest_NQR_line_MHz": 37.4}}}, "ground_state": {"method": "r²SCAN+rVV10", "program": "dft", "energy_above_hull_meV_per_atom": 66, "magnetic_order": "none"}, "notes_on_the_results": {"notes": ["The gradients are for atoms at rest. Vzz is the tensor's principal value of largest size. A coupling is the size of eQVzz/h, for the isotope's tabulated quadrupole moment Q (Stone, IAEA, INDC(NDS)-0833, 2021, and for Bi arXiv:2503.19488). A site's number counts its element's sites in the structure's order.", "By Löwdin's projections in the DFT code, Bi1's p orbital along the axis of Vzz holds 1.12 electrons, and the two across it 0.98 each on average; Bi3's p orbital along the axis of Vzz holds 0.93 electrons, and the two across it 1.06 each on average; Bi4's p orbital along the axis of Vzz holds 0.97 electrons, and the two across it 1.06 each on average. These counts move charge from anions to cations, so they compare only between sites with like neighbours, and to about 0.03 electron. In our tests an imbalance of under 0.2 electron followed the gradient poorly.", "The gradient at Ir1 and Ir2 is less sure than the known error says.", "At Ir1 and Ir2, a coarser mesh of k-points may change the gradient by up to a quarter, or by 0.04 × 10²¹ V/m² where it is small.", "Where the asymmetry is near 1, Vzz's sign and axis say little."]}, "run_times": {"this_property": ["r²SCAN+rVV10 single point with electric field gradients (45 atoms, 112 k-points): 87 s on 16 vCPUs (Intel Xeon).", "r²SCAN+rVV10 single point with electric field gradients on a coarser k-mesh as a check (45 atoms, 54 k-points): 1.8 min on 16 vCPUs (Intel Xeon).", "r²SCAN+rVV10 single point (45 atoms, 64 k-points): 2.2 min on 16 vCPUs (AMD EPYC).", "Together these used 87 vCPU-minutes."]}}